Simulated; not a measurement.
{"formula": "Na6Ge2Se7", "space_group": "C2/c", "property": "electric field gradients and quadrupole couplings", "method": {"name": "r²SCAN+rVV10", "program": "dft", "known_error": "In our tests on 74 crystals, 83 quadrupole couplings of various elements lay typically 10% from the measured ones, and within 25% four times in five, though small ones can be far off."}, "notes": ["The gradients are for atoms at rest. Vzz is the tensor's principal value of largest size. A coupling is the size of eQVzz/h, for the isotope's tabulated quadrupole moment Q (Stone, IAEA, INDC(NDS)-0833, 2021). A site's number counts its element's sites in the structure's order.", "The remaining notes are on the crystal's structure and ground state.", "The gap in r²SCAN+rVV10 is typically 20 to 30% too narrow, by our tests."], "caution": "Some of these results are doubtful; see the notes after them.", "structure": {"cell": {"a": 9.359, "b": 10.889, "c": 15.703, "beta": 104.58}, "sites": [["Na", "4a", 0, 0, 0], ["Na", "4e", 0, 0.0804, 0.25], ["Na", "8f", 0.1198, 0.3551, 0.575], ["Na", "8f", 0.2256, 0.2218, 0.86], ["Ge", "8f", 0.158, 0.4175, 0.3625], ["Se", "4e", 0, 0.5404, 0.25], ["Se", "8f", 0.0493, 0.238, 0.397], ["Se", "8f", 0.1237, 0.127, 0.6789], ["Se", "8f", 0.196, 0.4328, 0.9744]], "relaxed_in": "r²SCAN+rVV10", "starting_structure": "a measured one from the Crystallography Open Database"}, "values": {"sites": {"Na1": {"Vzz_1e21_V_per_m2": -1.21, "asymmetry": 0.83, "Vzz_axis": "towards a neighbouring Se", "isotope": "23Na", "quadrupole_coupling_size_MHz": 3.03, "highest_NQR_line_MHz": 1.68}, "Na2": {"Vzz_1e21_V_per_m2": 1.44, "asymmetry": 0.13, "Vzz_axis": "at 77° to its shortest bond (to Se)", "isotope": "23Na", "quadrupole_coupling_size_MHz": 3.62, "highest_NQR_line_MHz": 1.82}, "Na3": {"Vzz_1e21_V_per_m2": 0.6, "asymmetry": 0.74, "Vzz_axis": "at 86° to its shortest bond (to Se)", "isotope": "23Na", "quadrupole_coupling_size_MHz": 1.52, "highest_NQR_line_MHz": 0.827}, "Na4": {"Vzz_1e21_V_per_m2": 0.87, "asymmetry": 0.99, "isotope": "23Na", "quadrupole_coupling_size_MHz": 2.2, "highest_NQR_line_MHz": 1.26}, "Ge": {"Vzz_1e21_V_per_m2": 4.27, "asymmetry": 0.27, "isotope": "73Ge", "quadrupole_coupling_size_MHz": 20.2, "highest_NQR_line_MHz": 3.35}, "Se1": {"Vzz_1e21_V_per_m2": -33.3, "asymmetry": 0.58}, "Se2": {"Vzz_1e21_V_per_m2": 37.0, "asymmetry": 0.06}, "Se3": {"Vzz_1e21_V_per_m2": 35.3, "asymmetry": 0.13}, "Se4": {"Vzz_1e21_V_per_m2": 35.0, "asymmetry": 0.17}}}, "ground_state": {"method": "r²SCAN+rVV10", "program": "dft", "energy_above_hull_meV_per_atom": 0, "magnetic_order": "none"}, "notes_on_the_results": {"notes": ["Where the asymmetry is near 1, Vzz's sign and axis say little."]}, "run_times": {"this_property": ["r²SCAN+rVV10 single point with electric field gradients (30 atoms, 60 k-points): 27 s on 16 vCPUs (AMD EPYC)."]}}